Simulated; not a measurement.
{"formula": "K4U3O10", "space_group": "Cmmm", "property": "magnetic ground state among collinear orders", "method": {"name": "r²SCAN+U (U = 1 eV on uranium)", "program": "dft", "known_error": "On oxides and halides of Ce and uranium we have tested it on only two measured magnets, which are too few to give its error."}, "notes": ["The moments are spins alone, and a site's is that within a sphere whose radius is about 0.4 of its atom's shortest bond.", "A label such as U2 counts that element's sites, in the structure's order.", "The values with spin–orbit coupling rest on a further run, with no atom moved and the spins started along c. All the others leave it out. A small change in an actinide's spin doesn't show that the coupling matters little.", "The moments on uranium are the spins alone, without the orbital moment, which opposes the spin and is usually as large or larger. The real moments on uranium, and their order, may be quite different, or they may vanish.", "In our tests on UO₂, CeO₂ and CeF₃, the gap in r²SCAN+U was about 1 to 3 eV too narrow (against the measured gaps in Chen and Kaltsoyannis, J. Phys. Chem. C 126, 11426, 2022; Lukens et al., Chemical Science, 2023; and Itoh et al., Journal of Luminescence, 2009).", "With spin–orbit coupling a gap in r²SCAN+U is usually too narrow, so it needn't be nearer the real one than the gap without.", "With a U, an order of the f orbitals can distort a crystal far more than it really does."], "caution": "Some of these results are doubtful; see the notes after them.", "values": {"magnetic_order": "ferrimagnetic", "kind_of_order_is_decided_in_this_method": true, "net_moment_μB_per_formula_unit": 1.0, "magnetisation_T": 0.041, "site_moments_μB": {"U2": -0.93, "U1": 0.92, "U4": 0.84, "O3": -0.05}, "with_spin_orbit": {"sizes_of_spin_moments_μB": {"U": {"from": 0.02, "to": 0.86}}, "net_spin_moment_μB_per_formula_unit": 0.94}, "without_it_on_the_same_k_points": {"sizes_of_spin_moments_μB": {"U": {"from": 0.02, "to": 0.93}}, "net_spin_moment_μB_per_formula_unit": 1.0}, "list_of_orders": [{"order": "the ground state's order (spins opposed in all of the U–U pairs at 4.29 Å, all at 4.31 Å and none at 7.33 Å)", "energy_meV_per_magnetic_atom": -79}, {"order": "spins opposed in none of the U–U pairs at 4.29 Å, all at 4.31 Å and none at 7.33 Å", "energy_meV_per_magnetic_atom": -75}, {"order": "spins opposed in all of the U–U pairs at 4.29 Å, half at 4.31 Å and half at 7.33 Å", "energy_meV_per_magnetic_atom": -7.4}, {"order": "spins opposed in all of the U–U pairs at 4.29 Å, none at 4.31 Å and all at 7.33 Å", "energy_meV_per_magnetic_atom": -4.1}, {"order": "parallel spins", "energy_meV_per_magnetic_atom": 0}]}, "structure": {"cell": {"a": 6.103, "b": 30.528, "c": 6.103}, "sites": [["K", "4i", 0, 0.2922, 0], ["K", "4i", 0, 0.4292, 0], ["K", "4j", 0, 0.0708, 0.5], ["K", "4j", 0, 0.2079, 0.5], ["U", "2a", 0, 0, 0], ["U", "2c", 0.5, 0, 0.5], ["U", "4i", 0, 0.1404, 0], ["U", "4j", 0, 0.359, 0.5], ["O", "4i", 0, 0.0715, 0], ["O", "4i", 0, 0.2043, 0], ["O", "4j", 0, 0.2947, 0.5], ["O", "4j", 0, 0.4303, 0.5], ["O", "8o", 0.2481, 0, 0.2481], ["O", "16r", 0.2451, 0.139, 0.2448]], "relaxed_in": "r²SCAN+U (U = 1 eV on uranium)", "starting_structure": "a calculated one from the Alexandria database"}, "ground_state": {"method": "r²SCAN+U", "program": "dft", "energy_above_hull_meV_per_atom": 20}, "notes_on_the_results": {"notes": ["By their coarse meshes of k-points, the list's energies can be several meV off.", "The crystal's structure is within 0.1 Å of space group I4/mmm.", "The crystal's relaxation began in space group I4/mmm with 17 atoms in the primitive cell, and didn't keep that symmetry.", "Spins are opposed in all of the U2–U4 pairs at 4.30 Å and in all of the U1–U2 pairs at 4.32 Å. The pairs that O bridges at over 140° are U–O–U at 4.31 Å (180°), all opposed.", "This is the lowest state found from 15 collinear starts. The list's distances and energies, per magnetic atom, are from rougher runs with fewer k-points, on the structure relaxed from parallel spins. With the two compared states relaxed and with the full k-points, this state lies 171 meV per magnetic atom below parallel spins. The list leaves out further states, from −4.0 up. In the list, the states at −7.4, −4.1 and 0 are metals. The atoms that count as magnetic here are 2/3 of the U.", "This order ends lower than in the list, after a relaxation that shifts atoms by up to 0.04 Å.", "The starting structure's symmetry leaves electrons in a partly filled degenerate level, which this order's lower symmetry splits. Parallel spins weren't found with it split alike, so the difference between the two isn't a coupling of spins alone.", "Spin–orbit coupling, which the search of orders leaves out, splits an f shell's levels by itself, so the real crystal may gain nothing by distorting.", "The electrons with a U may settle in several states, and this is the lowest that a search found in this cell. The orbitals with a U have less symmetry than the starting structure, and the atoms were free to follow.", "The ground state's band edges weren't searched for again with spin–orbit coupling, so its gap with that may be too wide."]}}